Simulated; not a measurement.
{"formula": "LaAl(BO3)2", "space_group": "R-3", "property": "electronic permittivity and Born charges", "method": {"name": "HSE06 perturbation theory, with the ions held, on the structure from r²SCAN", "program": "dft", "known_error": "In our tests of HSE06 on 19 crystals without moments, the electronic permittivity was typically 2% from the measured one, and at worst 35% too low."}, "notes": ["The indices and the reflectance, at normal incidence, hold well below the gap and above the vibrations, and the polarisability is by Clausius and Mossotti's relation. A single permittivity is a mean over directions, and the single index and the reflectance follow from the mean electronic permittivity. The principal indices are listed lowest first, and the birefringence is their spread.", "Tensors have x along a and y in the plane of a and b, and a Born tensor is that of the atom at its site's listed position, with a row for each direction of the field.", "The structure's stability wasn't tested in HSE06.", "The remaining notes are on the crystal's structure and ground state.", "The gap in r²SCAN is typically 20 to 30% too narrow, by our tests."], "values": {"electronic_permittivity": 3.14, "refractive_index": 1.77, "principal_refractive_indices": [1.72, 1.798, 1.798], "birefringence": 0.077, "reflectance_below_the_gap": 0.078, "electronic_polarisability_Å3_per_formula_unit": 10.5, "electronic_permittivity_tensor": [[3.23, 0, 0], [0, 3.23, 0], [0, 0, 2.96]], "born_charges_e": [{"site": "La", "mean": 4.14, "tensor": [[4.13, 0.15, 0], [-0.15, 4.13, 0], [0, 0, 4.16]]}, {"site": "Al", "mean": 3.29, "tensor": [[3.28, -0.05, 0], [0.05, 3.28, 0], [0, 0, 3.29]]}, {"site": "B", "mean": 2.11, "tensor": [[2.76, -0.18, 0], [0.18, 2.76, 0], [0, 0, 0.82]]}, {"site": "O", "mean": -1.94, "tensor": [[-2.02, -0.31, -0.27], [-0.4, -2.29, 0.28], [-0.28, 0.21, -1.52]]}]}, "structure": {"cell": {"a": 4.804, "c": 15.83}, "sites": [["La", "3a", 0, 0, 0], ["Al", "3b", 0, 0, 0.5], ["B", "6c", 0, 0, 0.2341], ["O", "18f", 0.0205, 0.4199, 0.9046]], "relaxed_in": "r²SCAN", "starting_structure": "a calculated one from the Alexandria database"}, "ground_state": {"method": "r²SCAN", "program": "dft", "energy_above_hull_meV_per_atom": 10, "magnetic_order": "none"}, "run_times": {"this_property": ["HSE06 single point (10 atoms, 25 k-points): 6 s on 16 vCPUs (AMD EPYC).", "HSE06 DFPT permittivity and Born charges with their ground state (10 atoms, 25 k-points, further k-points of its own for the field's response): 16 s on 16 vCPUs (AMD EPYC).", "Together these used 5.9 vCPU-minutes."]}}